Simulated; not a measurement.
{"formula": "NaCuPtO4", "space_group": "Imma", "property": "relaxed structure and formation energy", "method": {"name": "r²SCAN", "program": "our DFT code", "known_error": "On oxides and halides in our tests, it missed measured formation enthalpies by 0.07 eV per atom and volumes by 1% on average. Its competing phases and elements may have used any of our builds. Put on one zero, their energies agreed within 0.13 meV per atom in nine of ten, but about one magnetic run in fifty ended in another state."}, "notes": ["A learned potential took the relaxation's first steps, and DFT finished it. No distortion of lower symmetry was looked for, except any that an order of spins or orbitals brings, so the crystal may be unstable against one.", "The values with spin–orbit coupling rest on a further run, with no atom moved and the spins started along c. All the others leave it out. In our tests on six compounds, our DFT code and VASP differed by 0.01 eV per atom on average in the coupling's effect on the formation energy.", "The hull is built from a list of measured and predicted phases of these elements, in the same method. Most of those were relaxed by a learned potential and then loosely by DFT, which in a few left the potential's cell as it was.", "In our tests the cohesive energies of 22 transition metals missed by 0.4 eV per atom on average, and a compound carries its elements' errors in proportion.", "A label such as O1 counts that element's sites, in the structure's order.", "The formation energy is relative to bcc Na, fcc Cu, fcc Pt and O₂ molecules.", "Our list of phases has no other structure of this formula, so none was compared.", "r²SCAN binds monovalent Cu in oxides too weakly against divalent Cu and the metal, by about 0.1 eV for each Cu atom in our test against measurement. So it makes Cu₂O unstable against CuO and Cu, though the real one is stable.", "Its gap is called direct or indirect in the zone of the magnetic cell, which is twice as large as the crystal's primitive cell and folds its bands.", "r²SCAN can choose the wrong magnetic order, or give one to a crystal that really has none."], "caution": "Some of these results are doubtful; see the notes after them.", "structure": {"cell": {"a": 6.02, "b": 6.259, "c": 8.727}, "sites": [["Na", "4e", 0, 0.25, 0.634], ["Cu", "4c", 0.25, 0.25, 0.25], ["Pt", "4a", 0, 0, 0], ["O", "8h", 0, 0.0402, 0.2297], ["O", "8i", 0.2121, 0.25, 1.0196]], "relaxed_in": "r²SCAN", "before_relaxation": {"source": "a calculated one from the Alexandria database", "space_group": "Imma", "cell": {"a": 5.877, "b": 6.325, "c": 9.476}, "sites": [["Na", "4e", 0, 0.25, 0.6628], ["Cu", "4c", 0.25, 0.25, 0.25], ["Pt", "4a", 0, 0, 0], ["O", "8h", 0, 0.0535, 0.2109], ["O", "8i", 0.2146, 0.25, 0.9875]]}}, "values": {"formation_energy_eV_per_atom": -0.944, "energy_above_hull_meV_per_atom": 0, "cohesive_energy_eV_per_atom": 4.09, "band_gap_eV": 0.52, "gap_is_direct": false, "least_direct_gap_eV": 0.56, "density_g_per_cm3": 6.98, "volume_Å3_per_atom": 11.74, "magnetic_order": "antiferromagnetic", "kind_of_order_is_decided_in_this_method": true, "net_moment_μB_per_formula_unit": 0.0, "formation_energy_with_spin_orbit_eV_per_atom": -0.957, "band_gap_with_spin_orbit_eV": 0.5, "dimensions_of_bonding": 3, "is_polar": false, "nearest_neighbours_Å": {"Cu–O": 2.01, "Pt–O": 2.02, "Na–O": 2.17}, "neighbours": {"Na": "4 O (2 at 2.17 and 2 at 2.19 Å) [NaO₄ tetrahedron, angles 105 to 114°]", "Cu": "6 O (4 at 2.01 and 2 at 2.02 Å) [CuO₆ octahedron, angles 80 to 100°]", "Pt": "6 O (2 at 2.02 and 4 at 2.03 Å) [PtO₆ octahedron, angles 78 to 102°]", "O1": "2 Cu at 2.01 Å, 1 Pt at 2.02 Å and 1 Na at 2.17 Å", "O2": "1 Cu at 2.02 Å, 2 Pt at 2.03 Å and 1 Na at 2.19 Å"}, "shortest_distances_of_other_pairs_Å": {"Cu–Cu": 3.01, "Cu–Pt": 3.08, "Pt–Pt": 3.13, "Na–Pt": 3.56, "Na–Cu": 3.62, "Na–Na": 3.63}, "lowest_mixture_of_other_formulas": [{"formula": "Na2CuPt2O6", "space_group": "C2/m", "share_of_atoms": 0.786, "formation_energy_eV_per_atom": -1.049, "structure_is_from": "Alexandria"}, {"formula": "Cu3O4", "space_group": "P2_1/c", "share_of_atoms": 0.167, "formation_energy_eV_per_atom": -0.668, "structure_is_by_analogy": true}, {"formula": "O2", "space_group": "C2/m", "share_of_atoms": 0.048, "formation_energy_eV_per_atom": -0.028, "structure_is_from": "the Materials Project"}], "energy_above_that_mixture_meV_per_atom": -7}, "notes_on_the_results": {"notes": ["Through its 4 O, Na shares corners with 6 Cu and 6 Pt. Through its 6 O, Cu shares edges with 2 Cu and 4 Pt, and corners with 6 Na. Through its 6 O, Pt shares edges with 4 Cu and 2 Pt, and corners with 6 Na.", "Against the structure on which the magnetic orders were first compared, the lowest one's relaxation strains the crystal by up to 3.1% and shifts atoms by up to 0.19 Å.", "Without a U, the gap in r²SCAN of a compound with moments on an open d shell can be several times too narrow."]}, "run_times": {"relaxation_and_ground_state": ["The learned potential PET-MAD, first guess at the structure, which DFT may not use (14 atoms): 14 s on 4 vCPUs (AMD EPYC).", "Our DFT code, r²SCAN single point, 8 runs (14 atoms): from 10 s (5×5×5 k-mesh, spin-polarised, light settings) to 27 s (128 k-points, spin-polarised, light settings) on 4 vCPUs, summing to 2.3 min.", "Our DFT code, r²SCAN single point, 19 runs (spin-polarised): from 7 s (14 atoms, 5×5×5 k-mesh, light settings) to 2.2 min (56 atoms, 144 k-points) on 16 vCPUs, summing to 9.9 min.", "Our DFT code, r²SCAN relaxation, 6 runs (spin-polarised): from 21 s (14 atoms, 240 k-points, 6 steps) to 76 s (28 atoms, 135 k-points, 8 steps) on 16 vCPUs (AMD EPYC), summing to 4.5 min.", "Our DFT code, r²SCAN single point, 4 runs (spin-polarised, light settings): from 15 s (14 atoms, 5×5×5 k-mesh) to 51 s (28 atoms, 64 k-points) on 16 vCPUs (AMD EPYC), summing to 2.1 min.", "Our DFT code, r²SCAN relaxation, with its SCF unconverged (28 atoms, 120 k-points, spin-polarised, 10 steps): 6.9 min on 16 vCPUs (AMD EPYC).", "Our DFT code, r²SCAN relaxation (28 atoms, 120 k-points, spin-polarised, 14 steps): 21 min on 32 vCPUs (AMD EPYC).", "Our DFT code, r²SCAN single point with band energies, 4 runs (28 atoms, spin-polarised): from 10 s (36 k-points, bands at 14 k-points) to 52 s (288 k-points, bands at 102 k-points) on 16 vCPUs (AMD EPYC), summing to 2.4 min.", "Our DFT code, r²SCAN+SOC single point with band energies (28 atoms, 36 k-points, bands at 14 k-points): 40 s on 16 vCPUs (AMD EPYC).", "Together these used 19 vCPU-hours."]}}